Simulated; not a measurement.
{"formula": "InGa2Te3", "space_group": "C2/m", "property": "band gap", "method": {"name": "HSE06, without phonons or spin–orbit coupling, but for the values that name the coupling", "program": "dft", "known_error": "In our tests on 150 semiconductors to which it gave 1 to 4 eV, HSE06 missed the measured gap by 0.3 eV on average, and was up to about 1 eV too narrow in ionic ones."}, "notes": ["HSE06's band edges were sought on its k-mesh, at points where the ground state's bands lie at or near their edges, and where its own levels pointed to a narrower gap. So a place that symmetry doesn't fix is usually taken from those bands, and is only rough.", "The change that spin–orbit coupling makes to the gap is from HSE06 made self-consistent with it.", "In our tests on 16 gaps under 4 eV, HSE06 with the coupling was 0.2 eV narrower than measured on average, and it can be 1 eV narrower in an ionic crystal.", "Coordinates of k are in the reciprocal axes of the conventional cell."], "structure": {"cell": {"a": 17.896, "b": 4.152, "c": 10.808, "beta": 105.94}, "sites": [["In", "4i", 0.1398, 0, 0.4216], ["Ga", "4i", 0.243, 0, 0.2928], ["Ga", "4i", 0.4387, 0, 0.9159], ["Te", "4i", 0.1509, 0, 0.0534], ["Te", "4i", 0.1604, 0, 0.6903], ["Te", "4i", 0.4665, 0, 0.6842]], "relaxed_in": "r²SCAN+rVV10", "starting_structure": "a calculated one, made by putting other elements into a structure from the Materials Project or the Crystallography Open Database and relaxing it with the learned potential PET-OMat"}, "values": {"band_gap_eV": 1.62, "gap_type": "indirect, but nearly direct", "valence_top_at": "zone-boundary point k = (1, 0, −0.5)", "conduction_bottom_at": "near k = (0.96, 0, −0.29)", "least_direct_gap_eV": 1.63, "least_direct_gap_at": "near k = (0.96, 0, −0.29)", "band_gap_with_spin_orbit_eV": 1.54, "least_direct_gap_with_spin_orbit_eV": 1.55}, "ground_state": {"method": "r²SCAN+rVV10", "program": "dft", "energy_above_hull_meV_per_atom": 18, "band_gap_eV": 1.26, "band_gap_with_spin_orbit_eV": 1.2, "magnetic_order": "none"}, "notes_on_the_results": {"notes": ["At their nearest, the two edges' k-points lie 0.12 Å⁻¹ apart."]}, "run_times": {"this_property": ["HSE06 single point with band energies (12 atoms, 60 k-points, bands at 7 k-points): 45 s on 32 vCPUs (Intel Xeon).", "HSE06 single point with band energies (12 atoms, 15 k-points, bands at 2 k-points): 1.7 min on 16 vCPUs (AMD EPYC 7571).", "HSE06+SOC single point with band energies (12 atoms, 15 k-points, bands at 2 k-points): 1.9 min on 32 vCPUs (Intel Xeon).", "Together these used 1.9 vCPU-hours."]}}